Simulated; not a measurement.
{"formula": "MoPd4Cu", "space_group": "Pmmm", "property": "orbital make-up of the electronic states", "method": {"name": "r²SCAN, with Löwdin's projections of the states", "program": "our DFT code", "known_error": "In our tests on 61 crystals, our DFT code and VASP agreed within 0.05 eV on a centre and 1 point on a share nine times in ten, but another choice of orbitals often changes a share by 10 to 60% of itself, and typically moves a centre by 0.1 eV, or by 0.3 for an early metal's d and 0.7 for a metal's p."}, "notes": ["Our DFT code projects the states on free atoms' orbitals, made orthogonal by Löwdin's method, and our own script averages over energy, so counts and shares are approximate.", "A shell's centre is the mean energy of the middle 80% of its filled states, over all its element's atoms, and its marks are the means around their 10% and 90% points. Its count includes its share of the bonds, so a formally empty shell has one too.", "Energies are from the Fermi level, and states are counted down to −12 eV, or −17 for Mo 4d. A shell may have gaps between its marks, so its centre is a mean and needn't be a level. Weight in a distant band can pull a mark far out, and the centre too.", "Densities of states are of both spins, and are converged to about 5%, except beside narrow peaks and in dips. Those at the Fermi level are averaged over about 0.1 eV, so beside a steep edge they take in its tail.", "The rest of the states lies in shells that aren't named, such as most elements' outer s, or in no orbital, as between the atoms. Most metals' empty p shells aren't projected on, so their neighbours' counts and shares take in part of that weight."], "structure": {"cell": {"a": 2.738, "b": 3.916, "c": 8.063}, "sites": [["Mo", "1a", 0, 0, 0], ["Pd", "2q", 0, 0, 0.3345], ["Pd", "2t", 0.5, 0.5, 0.167], ["Cu", "1h", 0.5, 0.5, 0.5]], "relaxed_in": "r²SCAN", "starting_structure": "a calculated one from the Alexandria database"}, "values": {"filled_shells": {"Mo 4d": {"electrons_per_atom": 5.1, "centre_eV": -2.89, "lower_mark_eV": -5.4, "upper_mark_eV": -0.5}, "Pd 4d": {"electrons_per_atom": 9.3, "centre_eV": -3.14, "lower_mark_eV": -5.2, "upper_mark_eV": -1.0}, "Cu 3d": {"electrons_per_atom": 9.8, "centre_eV": -2.24, "lower_mark_eV": -3.8, "upper_mark_eV": -1.1}}, "states_at_the_fermi_level_per_eV_per_atom": 0.57, "mean_states_per_eV_per_atom_in_ranges_from_the_fermi_level": {"−1.5 to 0 eV": 1.24, "−0.3 to 0 eV": 0.6, "0 to 0.3 eV": 0.53, "0 to 1.5 eV": 0.64}, "shares_at_the_fermi_level_percent": {"Pd 4d": 44, "Mo 4d": 35, "Cu 3d": 5, "the rest": 15}, "states_at_the_fermi_level_per_eV_per_atom_of_its_element": {"Mo 4d": 1.21, "Pd 4d": 0.38, "Cu 3d": 0.18}}, "ground_state": {"method": "r²SCAN", "program": "our DFT code", "energy_above_hull_meV_per_atom": 22, "magnetic_order": "none"}, "notes_on_the_results": {"notes": ["Within 1.5 eV of the Fermi level the density of states, per eV and atom and averaged over about 0.1 eV, is highest (1.96) at −0.95 eV. Within 1.5 eV of the Fermi level it is lowest (0.52) at +0.20 eV."]}, "run_times": {"this_property": ["Our DFT code, r²SCAN single point with density of states (6 atoms, 585 k-points, 3,264-point k-mesh for the density of states): 16 s on 16 vCPUs (AMD EPYC)."]}}